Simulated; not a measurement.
{"formula": "NaErP4O12", "space_group": "P2_1/c", "property": "electric field gradients and quadrupole couplings", "method": {"name": "r²SCAN", "program": "our DFT code", "known_error": "In our tests on 74 crystals, 83 quadrupole couplings of various elements lay typically 10% from the measured ones, and within 25% four times in five, though small ones can be far off."}, "notes": ["The gradients are for atoms at rest. Vzz is the tensor's principal value of largest size. A coupling is the size of eQVzz/h, for the isotope's tabulated quadrupole moment Q (Stone, IAEA, INDC(NDS)-0833, 2021). A site's number counts its element's sites in the structure's order.", "Any hyperfine field from the 4f moments of Er is left out.", "The remaining notes are on the crystal's structure and ground state.", "Er is calculated as trivalent, with its 4f electrons held in the core, so their moment and levels are left out. Its PAW file is pslibrary's, regenerated with an added f projector that was set by agreement with VASP.", "The gap in r²SCAN is usually too narrow, but the 4f levels that are left out, above all Pr's and Tb's, can really lie inside a wide gap, and make the real one narrower still."], "caution": "Some of these results are doubtful; see the notes after them.", "values": {"sites": {"Na": {"Vzz_1e21_V_per_m2": 0.77, "asymmetry": 0.93, "Vzz_axis": "at 58° to its shortest bond (to O)", "isotope": "23Na", "quadrupole_coupling_size_MHz": 1.95, "highest_NQR_line_MHz": 1.1}, "Er": {"Vzz_1e21_V_per_m2": null}, "P1": {"Vzz_1e21_V_per_m2": -6.76, "asymmetry": 0.55}, "P2": {"Vzz_1e21_V_per_m2": -6.88, "asymmetry": 0.73}, "P3": {"Vzz_1e21_V_per_m2": -7.31, "asymmetry": 0.62}, "P4": {"Vzz_1e21_V_per_m2": -6.94, "asymmetry": 0.61}, "O1": {"Vzz_1e21_V_per_m2": 14.1, "asymmetry": 0.34, "isotope": "17O", "quadrupole_coupling_size_MHz": 8.71, "highest_NQR_line_MHz": 2.56}, "O2": {"Vzz_1e21_V_per_m2": 13.4, "asymmetry": 0.37, "isotope": "17O", "quadrupole_coupling_size_MHz": 8.29, "highest_NQR_line_MHz": 2.43}, "O3": {"Vzz_1e21_V_per_m2": 8.68, "asymmetry": 0.19, "isotope": "17O", "quadrupole_coupling_size_MHz": 5.38, "highest_NQR_line_MHz": 1.6}, "O4": {"Vzz_1e21_V_per_m2": 8.67, "asymmetry": 0.29, "isotope": "17O", "quadrupole_coupling_size_MHz": 5.37, "highest_NQR_line_MHz": 1.58}, "O5": {"Vzz_1e21_V_per_m2": 8.9, "asymmetry": 0.19, "isotope": "17O", "quadrupole_coupling_size_MHz": 5.51, "highest_NQR_line_MHz": 1.64}, "O6": {"Vzz_1e21_V_per_m2": 8.55, "asymmetry": 0.15, "isotope": "17O", "quadrupole_coupling_size_MHz": 5.29, "highest_NQR_line_MHz": 1.58}, "O7": {"Vzz_1e21_V_per_m2": 13.2, "asymmetry": 0.41, "isotope": "17O", "quadrupole_coupling_size_MHz": 8.15, "highest_NQR_line_MHz": 2.37}, "O8": {"Vzz_1e21_V_per_m2": 8.86, "asymmetry": 0.17, "isotope": "17O", "quadrupole_coupling_size_MHz": 5.48, "highest_NQR_line_MHz": 1.64}, "O9": {"Vzz_1e21_V_per_m2": 9.03, "asymmetry": 0.17, "isotope": "17O", "quadrupole_coupling_size_MHz": 5.59, "highest_NQR_line_MHz": 1.67}, "O10": {"Vzz_1e21_V_per_m2": 13.6, "asymmetry": 0.34, "isotope": "17O", "quadrupole_coupling_size_MHz": 8.4, "highest_NQR_line_MHz": 2.47}, "O11": {"Vzz_1e21_V_per_m2": 8.75, "asymmetry": 0.04, "isotope": "17O", "quadrupole_coupling_size_MHz": 5.41, "highest_NQR_line_MHz": 1.62}, "O12": {"Vzz_1e21_V_per_m2": 8.07, "asymmetry": 0.26, "isotope": "17O", "quadrupole_coupling_size_MHz": 5.0, "highest_NQR_line_MHz": 1.48}}}, "structure": {"cell": {"a": 7.144, "b": 12.98, "c": 11.925, "beta": 126.06}, "sites": [["Na", "4e", 0.0607, 0.2233, 0.0613], ["Er", "4e", 0.4636, 0.2193, 0.9767], ["P", "4e", 0.0053, 0.6037, 0.2557], ["P", "4e", 0.1111, 0.6155, 0.7367], ["P", "4e", 0.3461, 0.629, 0.1974], ["P", "4e", 0.4347, 0.0919, 0.7025], ["O", "4e", 0.0735, 0.5124, 0.7918], ["O", "4e", 0.0935, 0.6281, 0.1632], ["O", "4e", 0.1028, 0.1499, 0.8973], ["O", "4e", 0.1938, 0.6115, 0.4075], ["O", "4e", 0.2064, 0.1676, 0.2979], ["O", "4e", 0.2233, 0.689, 0.8545], ["O", "4e", 0.2892, 0.5811, 0.7039], ["O", "4e", 0.3351, 0.7124, 0.1079], ["O", "4e", 0.3483, 0.164, 0.5844], ["O", "4e", 0.354, 0.5211, 0.1359], ["O", "4e", 0.367, 0.1118, 0.7973], ["O", "4e", 0.476, 0.1326, 0.15]], "relaxed_in": "r²SCAN", "starting_structure": "a calculated one from the Materials Project"}, "ground_state": {"method": "r²SCAN", "program": "our DFT code", "energy_above_hull_meV_per_atom": 0, "magnetic_order_without_4f_moments": "none"}, "notes_on_the_results": {"notes": ["In 10²¹ V/m², Vzz comes out as +12.0 (asymmetry 0.56) at Er. That isn't given as a value, since the 4f electrons are frozen as a round shell, which leaves out their own gradient.", "Where the asymmetry is near 1, Vzz's sign and axis say little."]}, "run_times": {"this_property": ["Our DFT code, r²SCAN single point with electric field gradients (72 atoms, 48 k-points): 60 s on 16 vCPUs (AMD EPYC)."]}}